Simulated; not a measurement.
{"formula": "CsTlSbF5", "space_group": "Cmcm", "property": "Bader charges", "method": {"name": "r²SCAN, with Bader's analysis of the density", "program": "our DFT code", "known_error": "In our tests on over 100 crystals, our DFT code's and VASP's mean charges of an element differed by 0.01 e in the median, and by about 0.3 e at most, in perchlorates, where our DFT code's match a calculation with all the electrons."}, "notes": ["A Bader charge is not an oxidation state: in a salt it's usually smaller, and in an alloy it also counts how the atoms share the space.", "Our own script averages the atoms' charges, and gives any maximum of the density on a bond between two like atoms of a non-metal or metalloid to those atoms.", "The values leave out spin–orbit coupling.", "The remaining notes are on the crystal's structure and ground state.", "Without spin–orbit coupling, the gap in r²SCAN of a halide of Tl or Pb is typically about 10% too narrow.", "With spin–orbit coupling a gap in r²SCAN is usually too narrow, so it needn't be nearer the real one than the gap without."], "values": {"mean_charges_e": {"Cs": 0.92, "Tl": 0.9, "Sb": 2.17, "F": -0.8}, "mean_basin_volumes_Å3": {"Cs": 33.2, "Tl": 30.6, "Sb": 20.8, "F": 15.8}}, "structure": {"cell": {"a": 6.412, "b": 14.179, "c": 7.207}, "sites": [["Cs", "4c", 0, 0.0586, 0.25], ["Tl", "4c", 0, 0.7485, 0.25], ["Sb", "4c", 0, 0.4035, 0.25], ["F", "4c", 0, 0.2657, 0.25], ["F", "16h", 0.2333, 0.3765, 0.0552]], "relaxed_in": "r²SCAN", "starting_structure": "a calculated one, made by putting other elements into a structure from the Materials Project or the Crystallography Open Database and relaxing it with the learned potential PET-OMat"}, "ground_state": {"method": "r²SCAN", "program": "our DFT code", "energy_above_hull_meV_per_atom": 16, "magnetic_order": "none"}, "run_times": {"this_property": ["Our DFT code, r²SCAN single point with Bader charges (16 atoms, 144 k-points): 42 s on 4 vCPUs (Intel Xeon)."]}}